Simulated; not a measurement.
{"formula": "Ti2PSe", "space_group": "R3m", "property": "Bader charges", "method": {"name": "r²SCAN, with Bader's analysis of the density", "program": "our DFT code", "known_error": "In our tests on over 100 crystals, our DFT code's and VASP's mean charges of an element differed by 0.01 e in the median, and by about 0.3 e at most, in perchlorates, where our DFT code's match a calculation with all the electrons."}, "notes": ["Sites are numbered by element in the order of the structure's list, and are given only where an element's atoms differ by 0.05 e or more.", "A Bader charge is not an oxidation state: in a salt it's usually smaller, and in an alloy it also counts how the atoms share the space.", "Our own script averages the atoms' charges, and gives any maximum of the density on a bond between two like atoms of a non-metal or metalloid to those atoms.", "Electrons between the atoms, as in an electride, count as an atom's unless the density has a maximum there."], "values": {"mean_charges_e": {"Ti": 1.46, "P": -1.71, "Se": -1.21}, "charges_of_unlike_sites_e": {"Ti1": 1.49, "Ti2": 1.43}, "mean_basin_volumes_Å3": {"Ti": 10.3, "P": 21.3, "Se": 24.3}}, "structure": {"cell": {"a": 3.526, "c": 18.445}, "sites": [["Ti", "3a", 0, 0, 0], ["Ti", "3a", 0, 0, 0.19], ["P", "3a", 0, 0, 0.5952], ["Se", "3a", 0, 0, 0.4259]], "relaxed_in": "r²SCAN", "starting_structure": "a calculated one from the Alexandria database"}, "ground_state": {"method": "r²SCAN", "program": "our DFT code", "energy_above_hull_meV_per_atom": 79, "magnetic_order": "none"}, "run_times": {"this_property": ["Our DFT code, r²SCAN single point with Bader charges (4 atoms, 4,000 k-points): 34 s on 4 vCPUs (AMD EPYC)."]}}